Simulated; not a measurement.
{"formula": "CuCrW2O8", "space_group": "C2/c", "property": "relaxed structure and formation energy", "method": {"name": "r²SCAN+U (U = 1 eV on Cr and 3 eV on W)", "program": "dft", "known_error": "On oxides and halides with a U in our tests, it missed measured formation enthalpies by 0.03 eV per atom and volumes by 1% on average. Its competing phases and elements may have used any of our builds. Put on one zero, their energies agreed within 0.13 meV per atom in nine of ten, but about one magnetic run in fifty ended in another state."}, "notes": ["A learned potential took the relaxation's first steps, and DFT finished it. No distortion of lower symmetry was looked for, except any that an order of spins or orbitals brings, so the crystal may be unstable against one.", "The values with spin–orbit coupling rest on a further run, with no atom moved and the spins started along c. All the others leave it out.", "The hull is built from a list of measured and predicted phases of these elements, in the same method. Most of those were relaxed by a learned potential and then loosely by DFT, which in a few left the potential's cell as it was.", "The energies of the metals with a U, and of O₂, F₂ and Cl₂, each have a shift that is fitted to measured formation enthalpies.", "A label such as O1 counts that element's sites, in the structure's order.", "The formation energy is relative to fcc Cu, Cr's fitted energy, W's fitted energy and O₂'s fitted energy.", "Our list of phases has no other structure of this formula, so none was compared.", "r²SCAN binds monovalent Cu in oxides too weakly against divalent Cu and the metal, by about 0.1 eV for each Cu atom in our test against measurement. So it makes Cu₂O unstable against CuO and Cu, though the real one is stable.", "The formation energy isn't corrected for spin–orbit coupling.", "In our tests on oxides, the gap in r²SCAN with a U missed measured ones by 0.5 eV on average, and was about as often too wide as too narrow.", "r²SCAN+U can choose the wrong magnetic order, or give one to a crystal that really has none."], "values": {"formation_energy_eV_per_atom": -2.02, "energy_above_hull_meV_per_atom": 28, "band_gap_eV": 0.76, "gap_is_direct": false, "least_direct_gap_eV": 0.87, "density_g_per_cm3": 7.85, "volume_Å3_per_atom": 10.78, "magnetic_order": "antiferromagnetic", "kind_of_order_is_decided_in_this_method": true, "net_moment_μB_per_formula_unit": 0.0, "band_gap_with_spin_orbit_eV": 0.74, "dimensions_of_bonding": 3, "is_polar": false, "nearest_neighbours_Å": {"W–O": 1.81, "Cr–O": 1.97, "Cu–O": 2.08}, "neighbours": {"Cu": "6 O (2 at 2.08, 2 at 2.13 and 2 at 2.27 Å) [CuO₆ octahedron, angles 74 to 105°]", "Cr": "6 O (2 at 1.97, 2 at 1.99 and 2 at 2.00 Å) [CrO₆ octahedron, angles 84 to 98°]", "W": "6 O at 1.81 to 2.18 Å [WO₆ octahedron, uneven bonds, angles 75 to 103°]", "O1 and O2": "1 W at 1.81 Å, 1 Cr at 1.97 to 2.00 Å and 1 Cu at 2.13 to 2.27 Å", "O3": "2 W at 1.94 and 2.18 Å and 1 Cr at 1.99 Å", "O4": "2 W at 1.89 and 2.06 Å and 1 Cu at 2.08 Å"}, "shortest_distances_of_other_pairs_Å": {"Cu–Cr": 3.1, "W–W": 3.19, "Cu–W": 3.44, "Cr–W": 3.49}, "lowest_mixture_of_other_formulas": [{"formula": "WO3", "space_group": "Pbcn", "share_of_atoms": 0.667, "formation_energy_eV_per_atom": -2.2, "structure_is_from": "the Materials Project"}, {"formula": "CuCrO2", "space_group": "P6_3/mmc", "share_of_atoms": 0.333, "formation_energy_eV_per_atom": -1.746, "structure_is_from": "the Materials Project"}], "energy_above_that_mixture_meV_per_atom": 28}, "structure": {"cell": {"a": 9.244, "b": 11.368, "c": 4.923, "beta": 90.31}, "sites": [["Cu", "4e", 0, 0.1596, 0.25], ["Cr", "4e", 0, 0.6747, 0.25], ["W", "8f", 0.2489, 0.4106, 0.2572], ["O", "8f", 0.1178, 0.3189, 0.0846], ["O", "8f", 0.1228, 0.1947, 0.6076], ["O", "8f", 0.1354, 0.44, 0.5807], ["O", "8f", 0.145, 0.0486, 0.0563]], "relaxed_in": "r²SCAN+U (U = 1 eV on Cr and 3 eV on W)", "before_relaxation": {"source": "a calculated one from the Alexandria database", "space_group": "C2/c", "cell": {"a": 9.384, "b": 11.517, "c": 5.042, "beta": 90.88}, "sites": [["Cu", "4e", 0, 0.1645, 0.25], ["Cr", "4e", 0, 0.6759, 0.25], ["W", "8f", 0.2491, 0.4141, 0.2556], ["O", "8f", 0.1176, 0.3188, 0.0856], ["O", "8f", 0.122, 0.1934, 0.6084], ["O", "8f", 0.1364, 0.44, 0.5807], ["O", "8f", 0.1442, 0.05, 0.06]]}}, "notes_on_the_results": {"notes": ["Through its 6 O, Cu shares edges with 2 Cr, and corners with 8 W. Through its 6 O, Cr shares edges with 2 Cu, and corners with 8 W. Through its 6 O, W shares edges with 2 W, and corners with 4 Cu and 4 Cr.", "Occupations of the d shells' natural orbitals, out of 1 for each spin, with U = 1 eV on Cr and 3 eV on W: Cr, majority 0.97 × 3, 0.30, 0.29 and minority 0.23 × 2, 0.09, 0.08 × 2; W, 0.39, 0.38, 0.36, 0.35, 0.33 in both spins.", "The band gap is indirect, from a point near k = (0.7, 0, 0.47) to a point near k = (0.59, 0, 0.1). The least direct gap lies at a point near k = (0.6, 0, 0.15). Here k is in the reciprocal axes of the conventional cell."]}, "run_times": {"relaxation_and_ground_state": ["The learned potential PET-OMat, first guess at the structure, which DFT may not use (24 atoms): 11 s on 4 vCPUs (AMD EPYC).", "r²SCAN+U single point, 3 runs (24 atoms): from 15 s (54 k-points, light settings) to 28 s (36 k-points, spin-polarised) on 4 vCPUs (AMD EPYC), summing to 70 s.", "r²SCAN+U single point, 14 runs (spin-polarised): from 11 s (24 atoms, 64 k-points, light settings) to 38 s (24 atoms, 168 k-points) on 16 vCPUs (AMD EPYC), summing to 5.8 min.", "r²SCAN+U search for the lowest filling of the orbitals (24 atoms, 12 k-points, spin-polarised, light settings): 23 s on 4 vCPUs (AMD EPYC).", "r²SCAN+U relaxation (24 atoms, 80 k-points, spin-polarised, 7 steps): 32 s on 16 vCPUs (AMD EPYC).", "r²SCAN+U single point with band energies, 3 runs (24 atoms, spin-polarised): from 20 s (54 k-points, bands at 14 k-points) to 1.7 min (168 k-points, bands at 156 k-points) on 16 vCPUs (AMD EPYC), summing to 3.0 min.", "r²SCAN+U+SOC single point with band energies (24 atoms, 54 k-points, bands at 14 k-points): 56 s on 16 vCPUs (AMD EPYC).", "Together these used 2.9 vCPU-hours."]}}